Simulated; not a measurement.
{"material": "amorphous SiO₂/largely crystalline HfO₂ with an oxide layer of 75% Nb and 25% La", "family": "dipole layers between amorphous silica and largely crystalline hafnia", "design": {"dopant": "Nb", "codopant": "La", "share": 25}, "added_cations_1e14_per_cm2": {"La": 1.81, "Nb": 5.44}, "method": "Learned potentials made this structure. NEP89 quenched the two films, and PET-MAD relaxed them, and then, with every mass set to 25 u, melted the middle of the stack at 5000 K, held it at 3200 K for 4.5 ps, cooled it to 1400 K in 9 ps and then to 100 K, and relaxed it. r²SCAN at 500 eV (PAW, Γ point, dipole correction) then relaxed it for up to 12 steps, towards 0.12 eV/Å. Atoms tagged 0 stayed where the potentials put them, and those tagged 2 moved as one body. The undoped stacks' and crystalline oxides' values were calculated beforehand in the DFT code, with the same PAW files. A threshold shift is the vacuum step of a blank, which is the same stack with a layer of HfO₂, less this stack's.", "check_against_measurements": "This method missed its check: for six elements, differences between mean shifts were 0.32 V off, where 0.25 was allowed and predicting no change gives 0.44. That supports a large change's direction, and not its size. The other quantities are unchecked. No measured shift was compared for Nb.", "limits": "There is no silicon channel, gate metal or fixed charge, and the layer was put at the interface by hand. The potentials have no explicit long-range electrostatics. PET-MAD's energies favour large dipoles more than r²SCAN's do, so it probably exaggerates differences between layers. The slab's free faces can set its gap. The melt's height is fixed by an assumed volume for each oxide, which the added thickness mostly repeats.", "note": "This is one small glass. Its step scatters from glass to glass by 0.6 to 1.2 V, depending on the layer, so only the mean of many is a prediction. A state's shares are as the DFT code divides it among the atoms, and another division would give other shares.", "zero_of_the_shifts": "The blank only adds HfO₂ to HfO₂, which should shift nothing, yet its vacuum step lies 0.26 ± 0.05 V from that of the stack with no layer, for an unknown cause. So the zero of these shifts is unsure by about that much, and those from the blank were mostly more negative than the measured ones. This layer's mean shift is negative from the blank and positive from the stack with no layer, so the calculation doesn't show which way it moves a threshold.", "threshold_shift_of_all_cells_V": {"mean": -0.256, "standard_error": 0.071, "cells": 127, "mean_from_the_stack_with_no_layer": 0.009}, "r2SCAN": {"vacuum_step_hafnia_less_silica_eV": 0.577, "slab_gap_eV": 2.278, "highest_filled_state_shares": {"Si": 0.0, "O": 0.94, "Hf": 0.05, "Nb": 0.0, "La": 0.0}, "lowest_empty_state_shares": {"Si": 0.49, "O": 0.5, "Hf": 0.0, "Nb": 0.0, "La": 0.0}, "threshold_shift_V": -2.598, "largest_force_left_eV_per_angstrom": 0.111, "dopants": {"La": {"effective_coordination_number": 5.94, "oxygen_bond_angstrom": 2.467, "share_of_its_oxygens_on_Si": 0.25, "share_of_its_oxygens_on_Hf": 0.67}, "Nb": {"effective_coordination_number": 4.22, "oxygen_bond_angstrom": 1.889, "share_of_its_oxygens_on_Si": 0.27, "share_of_its_oxygens_on_Hf": 0.58}}, "Si_O_Si_bridges": 42, "oxygens_on_one_Si": 11, "O_O_bonds": 0}, "structure_from_the_learned_potentials": {"cell_angstrom": [10.5, 10.5, 29.0], "elements": "Si O O Si O O Si O O O O O O O O O O O Si Si O Si O O O O Si Si O O Si O O Si Si O Si O Si Si O O O O Si Si O O O O O O O Si Si O O O Si Si Si O O Si O O O Si O O O Si O Hf Hf O Hf O O O Hf O O Hf O O O O O O Hf Hf Hf O O O O Hf O Hf Hf O O Hf Hf O O Hf O Hf Hf O Hf O Hf O Hf O O O O O Hf O O Hf O O O Hf O O O O O O O O O O O Hf O Hf O O O O O O Nb O O Nb Nb O O O O La O O La O O Nb O Nb Nb O", "tags": "11011001011100100110111101100100010001010000011110010010001101101000101011122212211221222112121122221112122112222112111122112212112121122122111211111111111111111111111111", "positions_angstrom": [[4.103, 9.713, 11.192], [3.47, 6.856, 9.415], [6.627, 9.704, 5.156], [9.997, 4.019, 11.861], [0.505, 0.873, 12.349], [6.718, 4.893, 7.349], [4.509, 2.993, 8.062], [5.899, 2.902, 8.891], [7.6, 8.615, 7.447], [0.594, 8.615, 14.512], [5.028, 5.715, 11.086], [9.041, 8.61, 9.633], [5.556, 5.339, 5.012], [1.045, 4.351, 5.673], [4.37, 9.823, 9.593], [8.348, 3.036, 8.013], [1.243, 9.675, 5.286], [7.745, 5.725, 16.279], [1.053, 6.083, 10.812], [0.204, 8.68, 6.063], [4.293, 8.168, 11.592], [7.324, 3.09, 13.342], [2.618, 10.242, 11.448], [0.766, 7.42, 9.907], [4.457, 6.346, 7.132], [9.037, 9.255, 12.602], [3.79, 6.754, 11.002], [7.862, 9.688, 6.232], [9.864, 2.401, 5.976], [1.486, 4.785, 9.92], [4.021, 10.445, 8.172], [7.293, 3.114, 5.564], [2.915, 6.08, 5.039], [0.928, 3.281, 9.621], [3.371, 5.82, 8.194], [4.822, 3.277, 6.483], [7.117, 3.914, 8.593], [8.658, 3.622, 12.618], [1.555, 5.878, 5.928], [6.628, 5.917, 10.932], [3.652, 4.265, 8.612], [3.831, 10.454, 5.052], [1.917, 5.953, 7.51], [3.85, 1.557, 8.262], [6.113, 4.17, 6.011], [1.344, 0.624, 10.993], [6.755, 7.274, 9.81], [10.194, 5.645, 11.587], [5.143, 0.089, 12.043], [1.891, 1.73, 5.905], [5.171, 9.845, 7.19], [1.734, 1.996, 10.222], [8.015, 0.734, 6.721], [0.844, 2.901, 6.409], [9.144, 5.923, 17.151], [9.223, 9.119, 5.554], [2.683, 10.059, 7.336], [0.941, 3.118, 8.023], [0.152, 8.764, 9.277], [7.725, 8.145, 8.956], [2.395, 0.167, 5.85], [2.38, 6.384, 11.713], [7.195, 6.171, 12.406], [8.362, 2.306, 6.542], [0.571, 10.148, 9.942], [4.749, 7.971, 5.133], [0.517, 7.113, 5.671], [4.431, 6.442, 5.518], [7.345, 4.812, 9.947], [0.293, 8.938, 7.67], [9.991, 3.281, 10.387], [5.069, 9.499, 5.591], [3.84, 9.221, 19.018], [4.042, 2.005, 19.363], [9.258, 9.239, 19.494], [3.716, 9.186, 22.168], [4.833, 7.438, 22.457], [6.198, 0.435, 23.93], [6.319, 10.228, 17.824], [3.714, 5.691, 22.169], [4.831, 0.437, 22.455], [2.352, 7.132, 20.189], [6.116, 2.486, 18.769], [7.497, 9.18, 23.558], [3.716, 2.189, 22.167], [9.947, 7.468, 20.416], [8.966, 5.684, 22.169], [6.242, 2.181, 21.971], [8.641, 0.431, 23.98], [10.342, 4.96, 16.655], [7.168, 6.193, 19.963], [2.248, 9.185, 23.562], [0.576, 5.885, 19.902], [3.392, 3.939, 23.981], [9.415, 10.465, 15.266], [1.893, 5.418, 18.547], [8.641, 3.929, 23.979], [4.831, 3.94, 22.455], [8.646, 7.433, 23.986], [7.493, 2.18, 23.556], [3.182, 0.17, 16.106], [0.056, 2.439, 15.03], [9.212, 2.07, 18.707], [2.246, 2.187, 23.557], [0.258, 9.028, 16.561], [0.95, 3.937, 23.931], [8.968, 9.18, 22.168], [2.174, 9.154, 19.965], [4.095, 3.914, 20.27], [10.085, 7.432, 22.46], [10.081, 3.932, 22.456], [0.997, 9.176, 21.978], [7.496, 5.681, 23.558], [10.268, 0.307, 20.383], [5.758, 9.269, 19.623], [3.397, 7.439, 23.988], [1.811, 4.404, 16.78], [3.813, 4.262, 17.613], [7.76, 1.755, 16.623], [4.982, 0.534, 20.371], [6.244, 9.179, 21.974], [6.204, 7.433, 23.931], [9.993, 1.582, 16.762], [0.018, 3.989, 20.373], [6.2, 3.935, 23.929], [2.245, 5.688, 23.561], [2.294, 1.041, 19.81], [0.992, 2.181, 21.973], [6.024, 5.271, 18.778], [0.542, 2.106, 19.749], [6.244, 5.682, 21.973], [7.233, 1.53, 13.75], [0.994, 5.681, 21.975], [1.115, 0.402, 16.787], [3.881, 1.418, 17.478], [3.392, 0.438, 23.98], [8.965, 2.18, 22.165], [2.169, 0.659, 14.424], [0.954, 7.432, 23.936], [0.95, 0.437, 23.93], [7.496, 8.037, 19.361], [3.904, 5.697, 19.237], [5.217, 7.252, 20.312], [10.082, 0.431, 22.456], [8.885, 5.643, 18.786], [2.595, 3.395, 15.169], [1.006, 2.76, 17.845], [0.827, 3.621, 12.659], [2.472, 6.121, 15.749], [9.61, 7.465, 17.025], [4.948, 1.71, 13.052], [7.653, 0.017, 19.972], [4.828, 1.312, 14.867], [7.439, 1.218, 18.498], [6.974, 6.305, 14.453], [6.006, 3.135, 12.33], [4.381, 6.981, 17.647], [5.221, 6.406, 14.931], [6.942, 4.147, 14.509], [5.897, 3.864, 16.79], [2.341, 8.741, 16.515], [3.308, 2.355, 12.672], [6.871, 10.287, 15.398], [7.487, 7.992, 14.686], [4.58, 9.205, 15.524], [3.72, 7.447, 16.052], [0.725, 8.91, 18.676], [10.238, 9.973, 13.613], [1.619, 2.427, 13.972], [9.182, 10.161, 17.706]]}, "structure_after_r2SCAN": {"cell_angstrom": [10.5, 10.5, 29.0], "elements": "Si O O Si O O Si O O O O O O O O O O O Si Si O Si O O O O Si Si O O Si O O Si Si O Si O Si Si O O O O Si Si O O O O O O O Si Si O O O Si Si Si O O Si O O O Si O O O Si O Hf Hf O Hf O O O Hf O O Hf O O O O O O Hf Hf Hf O O O O Hf O Hf Hf O O Hf Hf O O Hf O Hf Hf O Hf O Hf O Hf O O O O O Hf O O Hf O O O Hf O O O O O O O O O O O Hf O Hf O O O O O O Nb O O Nb Nb O O O O La O O La O O Nb O Nb Nb O", "tags": "11011001011100100110111101100100010001010000011110010010001101101000101011122212211221222112121122221112122112222112111122112212112121122122111211111111111111111111111111", "positions_angstrom": [[4.112, 9.745, 11.175], [3.488, 6.863, 9.408], [6.627, 9.704, 5.156], [10.016, 4.088, 11.808], [0.549, 1.017, 12.28], [6.718, 4.893, 7.349], [4.509, 2.993, 8.062], [5.901, 2.899, 8.878], [7.6, 8.615, 7.447], [0.721, 8.687, 14.487], [5.038, 5.747, 11.082], [9.038, 8.68, 9.612], [5.556, 5.339, 5.012], [1.045, 4.351, 5.673], [4.374, 9.797, 9.57], [8.348, 3.036, 8.013], [1.243, 9.675, 5.286], [7.864, 5.884, 16.184], [1.056, 6.144, 10.79], [0.204, 8.68, 6.063], [4.289, 8.201, 11.593], [7.333, 3.205, 13.277], [2.618, 10.269, 11.393], [0.793, 7.5, 9.902], [4.457, 6.346, 7.132], [9.29, 9.282, 12.475], [3.798, 6.78, 11.002], [7.862, 9.688, 6.232], [9.864, 2.401, 5.976], [1.491, 4.858, 9.874], [4.021, 10.445, 8.172], [7.293, 3.114, 5.564], [2.915, 6.08, 5.039], [0.957, 3.338, 9.612], [3.371, 5.82, 8.194], [4.822, 3.277, 6.483], [7.117, 3.914, 8.593], [8.684, 3.673, 12.545], [1.555, 5.878, 5.928], [6.638, 5.933, 10.918], [3.652, 4.265, 8.612], [3.831, 10.454, 5.052], [1.917, 5.953, 7.51], [3.85, 1.557, 8.262], [6.113, 4.17, 6.011], [1.377, 0.704, 10.945], [6.772, 7.279, 9.798], [10.176, 5.715, 11.52], [5.174, 0.159, 11.95], [1.891, 1.73, 5.905], [5.171, 9.845, 7.19], [1.8, 2.068, 10.18], [8.015, 0.734, 6.721], [0.844, 2.901, 6.409], [9.237, 6.11, 17.083], [9.223, 9.119, 5.554], [2.683, 10.059, 7.336], [0.941, 3.118, 8.023], [0.153, 8.834, 9.287], [7.723, 8.181, 8.966], [2.395, 0.167, 5.85], [2.38, 6.423, 11.701], [7.254, 6.235, 12.349], [8.362, 2.306, 6.542], [0.584, 10.244, 9.883], [4.749, 7.971, 5.133], [0.517, 7.113, 5.671], [4.431, 6.442, 5.518], [7.347, 4.821, 9.93], [0.293, 8.938, 7.67], [10.008, 3.333, 10.342], [5.069, 9.499, 5.591], [3.919, 9.386, 18.878], [4.128, 2.189, 19.235], [9.33, 9.406, 19.393], [3.786, 9.376, 22.045], [4.904, 7.628, 22.334], [6.269, 0.625, 23.806], [6.407, 10.38, 17.707], [3.785, 5.882, 22.045], [4.902, 0.627, 22.331], [2.446, 7.318, 20.087], [6.194, 2.641, 18.643], [7.567, 9.371, 23.434], [3.786, 2.379, 22.043], [10.016, 7.638, 20.295], [9.037, 5.874, 22.046], [6.313, 2.371, 21.848], [8.711, 0.621, 23.856], [10.458, 5.192, 16.568], [7.252, 6.376, 19.872], [2.319, 9.375, 23.438], [0.661, 6.065, 19.787], [3.462, 4.129, 23.858], [9.49, 10.554, 15.159], [1.997, 5.585, 18.453], [8.711, 4.12, 23.855], [4.901, 4.13, 22.331], [8.716, 7.623, 23.862], [7.564, 2.37, 23.432], [3.247, 0.303, 16.009], [0.076, 2.566, 14.895], [9.283, 2.256, 18.582], [2.316, 2.377, 23.433], [0.361, 9.171, 16.51], [1.02, 4.128, 23.807], [9.038, 9.371, 22.045], [2.283, 9.332, 19.871], [4.194, 4.096, 20.166], [10.155, 7.623, 22.337], [10.151, 4.122, 22.332], [1.067, 9.366, 21.854], [7.566, 5.872, 23.434], [10.326, 0.5, 20.26], [5.834, 9.447, 19.504], [3.468, 7.63, 23.864], [1.911, 4.551, 16.698], [3.879, 4.352, 17.551], [7.835, 1.902, 16.5], [5.043, 0.71, 20.242], [6.315, 9.369, 21.85], [6.274, 7.623, 23.808], [10.06, 1.731, 16.656], [0.103, 4.172, 20.249], [6.27, 4.126, 23.806], [2.316, 5.878, 23.437], [2.369, 1.246, 19.686], [1.063, 2.371, 21.85], [6.122, 5.431, 18.698], [0.611, 2.284, 19.639], [6.314, 5.873, 21.849], [7.2, 1.642, 13.658], [1.064, 5.871, 21.852], [1.189, 0.552, 16.679], [3.959, 1.54, 17.363], [3.462, 0.629, 23.856], [9.036, 2.37, 22.042], [2.155, 0.736, 14.313], [1.025, 7.622, 23.813], [1.02, 0.627, 23.807], [7.568, 8.221, 19.249], [3.99, 5.885, 19.163], [5.291, 7.434, 20.192], [10.152, 0.622, 22.332], [8.952, 5.799, 18.696], [2.649, 3.477, 15.082], [1.059, 2.923, 17.708], [0.885, 3.738, 12.556], [2.587, 6.234, 15.615], [9.641, 7.671, 17.018], [4.988, 1.805, 12.953], [7.724, 0.201, 19.866], [4.823, 1.401, 14.749], [7.531, 1.38, 18.388], [7.078, 6.437, 14.391], [6.024, 3.281, 12.258], [4.479, 7.082, 17.519], [5.325, 6.529, 14.845], [7.019, 4.261, 14.453], [5.966, 4.038, 16.711], [2.438, 8.873, 16.459], [3.345, 2.42, 12.56], [6.936, 10.389, 15.338], [7.564, 8.134, 14.571], [4.645, 9.331, 15.391], [3.796, 7.582, 15.94], [0.821, 9.09, 18.594], [10.395, 10.044, 13.563], [1.66, 2.53, 13.88], [9.263, 10.352, 17.615]]}, "run_times": ["melt and quench of 2 cells with the learned potential PET-MAD, 64 runs (170 atoms): 2,543 to 5,488 s each on 4 vCPUs (AMD EPYC, Intel Xeon).", "r²SCAN relaxation, 128 runs (170 atoms): 110 to 845 s each on 16 vCPUs (AMD EPYC, Intel Xeon).", "HSE06 single point, 4 runs (170 atoms): 463 to 545 s each on 16 vCPUs (AMD EPYC)."]}